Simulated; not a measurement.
{"formula": "C17H11Br2NO2", "space_group": "P-1", "property": "band gap", "method": {"name": "HSE06, without phonons or spin–orbit coupling, but for the values that name the coupling", "program": "dft", "known_error": ""}, "notes": ["HSE06's band edges were sought on its k-mesh, at points where the ground state's bands lie at or near their edges, and where its own levels pointed to a narrower gap. So a place that symmetry doesn't fix is usually taken from those bands, and is only rough.", "Coordinates of k are in the reciprocal axes of the conventional cell."], "values": {"band_gap_eV": 1.93, "gap_type": "indirect", "valence_top_at": "zone-boundary point k = (0, 0.5, −0.5)", "conduction_bottom_at": "zone-boundary point k = (0.5, 0, −0.5)", "least_direct_gap_eV": 2.03, "least_direct_gap_at": "near k = (0.17, 0.17, 0.39)", "band_gap_with_spin_orbit_eV": 1.93}, "structure": {"cell": {"a": 8.543, "b": 8.838, "c": 9.953, "alpha": 94.83, "beta": 97.95, "gamma": 106.27}, "sites": [["C", "2i", 0.0032, 0.2353, -0.0046], ["C", "2i", 0.0529, 0.1416, 0.2529], ["C", "2i", 0.0816, 0.8034, 0.7862], ["C", "2i", 0.1074, 0.7574, 0.9159], ["C", "2i", 0.1377, 0.1799, 0.0344], ["C", "2i", 0.1626, 0.1321, 0.1632], ["C", "2i", 0.1965, 0.4267, 0.6348], ["C", "2i", 0.2416, 0.4974, 0.5206], ["C", "2i", 0.3044, 0.0669, 0.2061], ["C", "2i", 0.2809, 0.4879, 0.7666], ["C", "2i", 0.3757, 0.6348, 0.5413], ["C", "2i", 0.4082, 0.129, 0.4575], ["C", "2i", 0.4143, 0.6262, 0.7886], ["C", "2i", 0.4478, 0.1706, 0.764], ["C", "2i", 0.4397, 0.7243, 0.3114], ["C", "2i", 0.4592, 0.7365, 0.4501], ["C", "2i", 0.4582, 0.6979, 0.6759], ["H", "2i", 0.0174, 0.7295, 0.1058], ["H", "2i", 0.072, 0.1049, 0.3535], ["H", "2i", 0.1659, 0.7965, 0.7152], ["H", "2i", 0.2139, 0.7179, 0.9487], ["H", "2i", 0.1727, 0.4469, 0.4198], ["H", "2i", 0.2219, 0.1702, 0.9641], ["H", "2i", 0.2581, 0.9476, 0.2343], ["H", "2i", 0.2425, 0.4296, 0.8531], ["H", "2i", 0.3745, 0.0597, 0.1232], ["H", "2i", 0.3376, 0.0868, 0.6995], ["H", "2i", 0.4787, 0.6751, 0.8914], ["O", "2i", 0.3123, 0.0111, 0.4879], ["O", "2i", 0.4724, 0.1761, 0.888], ["N", "2i", 0.4171, 0.1623, 0.3262], ["Br", "2i", 0.0114, 0.2418, 0.6079], ["Br", "2i", 0.2689, 0.5627, 0.198]], "relaxed_in": "r²SCAN+rVV10", "starting_structure": "a measured one from the Crystallography Open Database"}, "ground_state": {"method": "r²SCAN+rVV10", "program": "dft", "energy_above_hull_meV_per_atom": 289, "band_gap_eV": 1.25, "magnetic_order": "none"}, "notes_on_the_results": {"notes": ["Spin–orbit coupling doesn't change the gap in r²SCAN on this structure, and so is taken not to change HSE06's.", "The remaining notes are on the crystal's structure and ground state.", "Its volume ends 5% smaller than in the measured structure from which it began. The calculation leaves out thermal and zero-point expansion."]}, "run_times": {"this_property": ["HSE06 single point with band energies (66 atoms, 12 k-points, bands at 7 k-points): 62 s on 32 vCPUs (Intel Xeon).", "r²SCAN single point, 2 runs (66 atoms): 26 s (18 k-points) and 28 s (64 k-points) on 16 vCPUs (Intel Xeon).", "r²SCAN single point with band energies, 2 runs (66 atoms, 18 k-points): 23 s (bands at 45 k-points) and 58 s (bands at 80 k-points) on 16 vCPUs (Intel Xeon).", "r²SCAN+SOC single point with band energies (66 atoms, 18 k-points, with a search for the band edges over many further k-points): 53 s on 16 vCPUs (Intel Xeon).", "Together these used 83 vCPU-minutes.", "Of these, the runs added for a study of the band edges with spin–orbit coupling (methods run: r²SCAN, r²SCAN+SOC) used 50 vCPU-minutes.", "A calculation may also rest on runs that weren't added for it."]}}